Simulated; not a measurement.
{"formula": "HfPdCu2", "space_group": "Pmmn", "property": "plasma frequency and Fermi velocity", "method": {"name": "r²SCAN", "program": "The DFT code and BoltzTraP2 26.3.1", "known_error": "In our tests on 28 metals, its plasma frequencies missed the measured ones by 13% in the median and were mostly too high, most of all in the magnets Fe and FeSn, at 1.7 and 2.6 times the measured."}, "notes": ["BoltzTraP2 interpolated the bands from 742 irreducible k-points. The sums over the Fermi surface are at 300 K, without spin–orbit coupling. The plasma frequency is Drude's, unscreened. All electrons are taken to have one mean free path λ, which isn't calculated. Correlations that make electrons heavier are left out."], "values": {"plasma_frequency_eV": 4.19, "rms_fermi_velocity_1e5_m_per_s": 4.72, "resistivity_times_mean_free_path_1e-16_ohm_m2": 15.3, "lowest_plasma_frequency_eV": 3.6, "highest_plasma_frequency_eV": 5.08, "resistivity_times_mean_free_path_along_best_axis_1e-16_ohm_m2": 10.6, "resistivity_times_mean_free_path_along_worst_axis_1e-16_ohm_m2": 19.8}, "structure": {"origin_choice": 2, "cell": {"a": 4.556, "b": 5.402, "c": 4.757}, "sites": [["Hf", "2a", 0.25, 0.25, 0.1481], ["Pd", "2b", 0.25, 0.75, 0.1682], ["Cu", "4e", 0.25, 0.5062, 0.648]], "relaxed_in": "r²SCAN", "starting_structure": "a calculated one, made by putting other elements into a structure from the Materials Project or the Crystallography Open Database and relaxing it with the learned potential PET-OMat"}, "ground_state": {"method": "r²SCAN", "program": "dft", "energy_above_hull_meV_per_atom": 51, "magnetic_order": "none"}, "notes_on_the_results": {"notes": ["The plasma frequency is 5.08 eV along b, 3.71 along a and 3.60 along c, with a root mean square of 4.19. On their own k-mesh, these sums have 0.44 states per eV and atom at the Fermi level.", "The resistivity times λ is 10.6 × 10⁻¹⁶ Ω m² along b, 19.4 along a and 19.8 along c, with a harmonic mean of 15.3."]}, "run_times": {"this_property": ["r²SCAN single point with band energies (8 atoms, 360 k-points, bands at 112 k-points): 20 s on 4 vCPUs (AMD EPYC).", "r²SCAN single point with band energies, 4 runs (8 atoms, 360 k-points): from 13 s (bands at 300 k-points) to 18 s (bands at 742 k-points) on 16 vCPUs (AMD EPYC), summing to 63 s.", "BoltzTraP2, band interpolation and Boltzmann transport, 3 runs (8 atoms, 4 bands): from 6 s (112 irreducible k-points) to 8 s (742 irreducible k-points) on 4 vCPUs (AMD EPYC), summing to 22 s.", "Together these used 20 vCPU-minutes."]}}